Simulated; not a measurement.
{"formula": "Ba2AuZn6Ga", "space_group": "C2/m", "property": "optical response and colour of a metal", "method": {"name": "r²SCAN", "program": "dft", "known_error": "In our tests on 21 metals, its reflectance near 633 nm missed the measured one by 4 percentage points in the median, but by 19 to 28 in copper, TiN and AuAl₂, and in an earlier test by 38 in VN."}, "notes": ["The spectrum is that of independent particles, without local fields or spin–orbit coupling. The free electrons' damping isn't calculated, but taken as 0.1 eV. The transitions between bands are smeared by 0.1 eV, and their lifetimes, which would smooth peaks and dips, are left out.", "A reflectance is a flat surface's at normal incidence, and the colour is that of its mirror reflection in daylight. They and ε are means over polarisations. The film is free-standing and has that mean ε, and the sunlight is AM1.5G. The sphere is far smaller than the wavelength, and a value for a range is a mean over photon energy.", "The lowest plasmon is taken as the first energy at which ε₁ rises through zero with an ε₂ under 2, or under 5 if that zero is sharp. The strongest peak of energy loss can lie far higher. Over 8 eV ε₁ often grazes zero, so the plasmon can be many eV wide, and another zero could have counted. Its energy hasn't been tested against measurement."], "values": {"unscreened_plasma_energy_of_free_electrons_eV": 3.09, "least_unscreened_plasma_energy_over_polarisations_eV": 2.64, "polarisation_of_plasmon_and_onset": "in the direction in which the crystal conducts best", "lowest_plasmon_eV": 10.42, "interband_onset_eV": null, "reflectance_percent": {"450 nm": 61, "550 nm": 58, "633 nm": 61, "650 nm": 61}, "permittivity_at_633_nm": {"ε1": -6.5, "ε2": 22}, "interband_ε2": {"0.5 eV": 62, "0.75 eV": 46, "1 eV": 40, "1.25 eV": 33, "1.5 eV": 32, "2 eV": 21, "3 eV": 12, "5 eV": 4.0}, "plasmonic_quality_−ε1/ε2_at_633_nm": 0.3, "colour_CIELAB": {"L*": 81, "a*": 2, "b*": -1, "C*": 2}, "sunlight_absorbed_by_an_opaque_piece_percent": 38, "daylight_through_a_10_nm_film_percent": 23, "width_of_hyperbolic_range_eV": 0.0, "absorption_of_a_small_sphere_in_water_um2_per_um3": {"400 to 700 nm": 15, "700 to 1350 nm": 4.5}, "mean_interband_ε2_from_800_to_2500_nm": 41}, "structure": {"cell": {"a": 12.32, "b": 6.211, "c": 7.595, "beta": 128.37}, "sites": [["Ba", "4i", 0.2322, 0, 0.8278], ["Au", "2a", 0, 0, 0], ["Zn", "4i", 0.248, 0, 0.3647], ["Zn", "8j", 0.0654, 0.2774, 0.295], ["Ga", "2d", 0, 0.5, 0.5]], "relaxed_in": "r²SCAN", "starting_structure": "a calculated one from the Alexandria database"}, "ground_state": {"method": "r²SCAN", "program": "dft", "energy_above_hull_meV_per_atom": 99, "magnetic_order": "none"}, "notes_on_the_results": {"notes": ["The free electrons' plasma energy is 3.09 eV (3.3 nearly perpendicular to the bc plane, 3.3 along b and 2.6 at 6° from c). The plasmon is given for light polarised in the direction in which the crystal conducts best. With the transitions between bands, the lowest plasmon lies at 10.42 eV, where that polarisation's ε₁ rises through zero and ε₂, with the free electrons' part, is 0.86.", "For light polarised in the direction in which the crystal conducts best, the ε₂ of the transitions between bands is already over 1 at 0.3 eV, the lowest energy that is looked at, so no onset is given. A clear window, in which it stays under 1 just above the plasmon, is looked for only where the plasmon lies under 5 eV.", "At 633 nm, depending on the polarisation, the reflectance runs from 58 to 67%, a contrast of 10 points by the unrounded values.", "The absorption of a small sphere of it in water has no strong, clear peak between 0.5 and 5 eV, but rises to 134 μm² per μm³ by 5 eV. The sphere's plasmon needs ε₁ near −3.5 and a small ε₂.", "From 0.42 eV to 1.45 eV, ε₁ is negative for one polarisation and positive for another. But to count as hyperbolic it has to be larger in size than ε₂ in both, and no such range is 0.05 eV wide. Within that stretch it comes nearest at 0.68 eV, where ε is −14 + 55i at 57° from a and 14 + 57i at 18° from c."]}, "run_times": {"this_property": ["r²SCAN single point with independent-particle optics (10 atoms, 288 k-points, 144-point k-mesh for the optics, 138 bands, k·p interpolation between the k-points): 71 s on 16 vCPUs (Intel Xeon)."]}}